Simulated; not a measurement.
{"property": "capture of carriers at a defect's level", "host": "β-Si₃N₄", "formula": "Si3N4", "space_group": "P6_3/m", "defect": "Al on a site of Si next to an interstitial H", "symbol": "Al_Si–H_i", "level": "(0/-1)", "method": "Every value is calculated by DFT, and not measured, in our plane-wave PAW DFT code. Each is under its method's name: the screened hybrid HSE06; DD-r²SCAN, which is r²SCAN with a share of 1/ε∞ = 0.248 of unscreened exact exchange; the middle-range hybrid HISS; or plain r²SCAN, whose gap is too narrow. The cell has 168 sites, on r²SCAN's lattice, with one mean-value k-point and smooth cutoffs centred on 480 eV (HSE06 and HISS) and 510 eV (DD-r²SCAN and r²SCAN). Each charge's start came from a search of many sites, shapes and spins in r²SCAN and HSE06, on an earlier build. HSE06 relaxed those starts. To find two states that a downhill path joins, one charge's structure is then given the other charge and relaxed. Each method relaxed both states at those spins, and followed each along the line through the minima, with closed shells kept unpolarised. Lower electronic states were searched for at both minima's structures, and not at the other points. The points take a looser SCF tolerance than the default, which moved a test's energy by under 0.2 meV. Where the carrier leaves its orbital on the defect, the difference of the two curves is extended as a straight line. Levels have Kumagai and Oba's correction (Phys. Rev. B 89, 195205), and count from that method's own band edges. The ions beyond the cell are added, as a second vibration that a point charge displaces, to the relaxation energies, Huang–Rhys factors, light, barriers and cross-sections. Cross-sections follow Alkauskas, Yan and Van de Walle (Phys. Rev. B 90, 075202), on each method's anharmonic curves. All take HSE06's electron–phonon coupling with the bands within 26 meV of the edge, uncorrected for the cell's charge, and a point charge's Sommerfeld factor at HSE06's harmonic mean mass. That analysis is by our own code. There is no spin–orbit coupling, dispersion term, vibrational entropy or narrowing of the gap by vibrations.", "lab_check": {"result": "This kind missed most of the marks that were set before it was compared with measurements. Only its levels passed. The figures are HSE06's, mostly for Si, Ge and GaN, and no gate oxide or silicon nitride was checked.", "levels": "Passed in HSE06 and DD-r²SCAN, and missed in the other two. 55 of 57 were found, and missed by 0.13 eV on average (10% of the gap), and by up to 0.67. DD-r²SCAN's missed by 0.13, HISS's by 0.18 and r²SCAN's by 0.28. Differences within a host missed by 0.14 eV, which is 90% of their mean size, though those over 0.2 eV had the right sign in 93% of pairs. The only three in oxides (Ga₂O₃ and ZnO) were all about 0.4 eV too shallow (34 to 71% of their depth). HSE06's gaps of GaN and AlN are 8% too narrow, and the other hybrids' 5 to 16% too wide. Oxides' gaps may be further off.", "relaxation_energies": "Missed. 20 were too large by 0.17 eV on average (53% of the measured mean), as an offset and not a factor, and the other hybrids' were larger still. In GaN about 0.07 eV of that comes from how the measured ones are defined. Changes within a host were good to 28%, and those over 0.1 eV had the right sign in 96% of pairs. Ten phonon energies were 37% too low, largely as they leave out the ions beyond the cell.", "light": "Missed. All 16 energies were too low, by 0.45 eV on average (17%; DD-r²SCAN's missed by 12% and HISS's by 11%) and by up to 1.3 in ZnO, though changes over 0.2 eV within a host all had the right sign. Ten widths in GaN were within 11% on average, but their order was unreliable.", "cross_sections": "Missed badly. 30 of 44 got a value. The 16 that release under three times their relaxation energy were off by a median factor of 10, and by up to 10⁵. The other 14 were off by a median factor of about 6,000, and by up to 10¹⁰ or more, nearly all too low, as were all 7 at attractive centres.", "barriers": "Missed. The cross-sections' own had a value for only 11, which missed by 0.02 eV on average, or as much as their size. Of the 16 classical barriers on the curves, 8 were under 0.1 eV, and the rest were 0.12 to 2.3 eV. So a high barrier or a small cross-section here doesn't show that the real capture is slow."}, "known_error": "A random sample, of 69 levels of 25 defects, was repeated in HSE06 in a cell about twice as large, at one k-point. In gaps over 2 eV the levels moved by 0.3% of the gap on average, the relaxation energies by 1.5% of their mean and the barriers by 5% of theirs. In narrower gaps those were 1.3%, 7% and 27%, the last mostly in a few cases. Cross-sections typically moved under twofold, but at worst by over 10⁵ (in Ge). By the later, fuller set of those repeats, about one in nine distances between the minima, and one in seven Huang–Rhys factors, moved by 10% or more. Searching 26 crossings in all coordinates changed their barriers by about 20% of their mean, and lowered 5 by over 0.1 eV. In a small cell, VASP's HSE06 repeated 172 sums of the two relaxation energies to 0.3% of their mean in the wider gaps, and to 0.5% in the narrower. In one more it ended in another electronic state, and was 55% higher. A barrier that rests on an extended curve is rough. Searching 61 defects again, with three times the random moves, found a lower state at 7 of their 183 stable charges (4%).", "definitions": "Q is the mass-weighted distance along the straight line from the higher charge's minimum (x = 0) to the lower's (x = 1). A charge's relaxation energy is its energy at the other's structure above its own minimum. Its phonon energy is from the cell's curvature along Q about that minimum, and its Huang–Rhys factor counts the phonons in its relaxation. A barrier on the curves is the least classical energy at which the two states meet, with the carrier at its band's edge. Tunnelling or a crossing off the line can make a real activation energy far lower, and a repulsive centre's field adds to it. Marcus's is (released − λ)²/4λ, for the mean relaxation energy λ, where the two are within twofold. A capture is inverted if it releases more than the final charge's relaxation energy. Light's energies are vertical ones, between the level and that band's edge. They're given where they lie in the gap and both charges keep the carrier on the defect, and don't show that it glows. A width is at half height, for a Gaussian. It takes one vibration along the line for all those in the cell, and so is narrower than they would give wherever soft and stiff ones both take part. A cross-section is for direct capture by many phonons alone, into one final structure, and is the coefficient over √(3kT/m), with the density-of-states mass. It leaves out capture through excited or hydrogen-like states, other vibrations, Auger capture and light, so a real one can be far larger. The carrier is taken to be in its band, though many oxides trap holes by themselves. A host's atom between the sites, with an empty site beside it, has sometimes just swung aside by about 1 Å, with its bonds whole. A small v is a vacancy.", "notes_with_values_in_HSE06_unless_they_name_another_method": ["Some of these results are doubtful; see the notes after them."], "band_gap_eV": {"HSE06": 5.77, "DD-r²SCAN": 6.95, "HISS": 6.62, "r²SCAN": 4.99}, "level_above_valence_band_eV": {"HSE06": 5.71, "DD-r²SCAN": 6.29, "HISS": 6.37, "r²SCAN": 5.02}, "distance_between_the_minima_u½Å": {"HSE06": 2.01, "DD-r²SCAN": 2.05, "HISS": 2.03, "r²SCAN": 2.03}, "longest_move_of_an_atom_Å": {"HSE06": 0.19, "DD-r²SCAN": 0.19, "HISS": 0.19, "r²SCAN": 0.19}, "part_of_each_relaxation_energy_from_ions_beyond_the_cell_eV": 0.21, "states": [{"charge": 0, "net_spin_μB": 0, "structure_in_HSE06": "One Al lies on a 4-fold site of Si, with 4 N at 1.80 to 1.93 Å and 1 H at 2.21 Å. One H lies between the sites, with 1 N at 1.05 Å. Those two atoms are 2.21 Å apart.", "relaxation_energy_eV": {"HSE06": 1.81, "DD-r²SCAN": 1.98, "HISS": 1.99, "r²SCAN": 1.81}, "phonon_energy_meV": {"HSE06": 58, "DD-r²SCAN": 59, "HISS": 60, "r²SCAN": 57}, "Huang_Rhys_factor": {"HSE06": 29.0, "DD-r²SCAN": 32.0, "HISS": 31.0, "r²SCAN": 30.0}}, {"charge": -1, "net_spin_μB": 1, "structure_in_HSE06": "One Al lies on a 4-fold site of Si, with 4 N at 1.81 to 1.91 Å and 1 H at 2.17 Å. One H lies between the sites, with 1 N at 1.05 Å. Those two atoms are 2.17 Å apart.", "relaxation_is_a_rough_one_from_an_extended_curve_in": "HSE06, DD-r²SCAN, HISS and r²SCAN", "relaxation_energy_eV": {"HSE06": 1.22, "DD-r²SCAN": 1.2, "HISS": 1.47, "r²SCAN": 1.21}, "phonon_energy_meV": {"HSE06": 50, "DD-r²SCAN": 54, "HISS": 54, "r²SCAN": 49}, "Huang_Rhys_factor": {"HSE06": 22.0, "DD-r²SCAN": 20.0, "HISS": 25.0, "r²SCAN": 22.0}}], "electron_capture": {"reaction": "Al_Si–H_i(0) + e⁻ → Al_Si–H_i(-1)", "centre": "neutral", "energy_released_eV": {"HSE06": 0.06, "DD-r²SCAN": 0.66, "HISS": 0.25, "r²SCAN": -0.03}, "barrier_rests_on_an_extended_curve_in": "HSE06, DD-r²SCAN, HISS and r²SCAN", "barrier_on_the_curves_eV": {"DD-r²SCAN": 0.09}, "Marcus's_barrier_eV": {"HSE06": 0.35, "DD-r²SCAN": 0.14, "HISS": 0.31, "r²SCAN": 0.39}, "absorbed_light_that_frees_the_carrier_eV": {"HSE06": 1.87, "DD-r²SCAN": 2.64, "HISS": 2.24, "r²SCAN": 1.78}, "direct_multiphonon_cross_section_at_300_K_cm²": {"HSE06": 3.3e-19, "DD-r²SCAN": 2.1e-15, "HISS": 1.7e-18, "r²SCAN": 5e-20}, "its_range_among_the_hybrids_in_decades": 3.8, "in_HSE06": {"coupling_eV_per_u½Å": 0.067, "coupling_taken_at": "Al_Si–H_i(-1)", "Sommerfeld_factor_at_300_K": 1.0, "coefficient_at_300_K_cm³_per_s": 4.6e-12, "cross_section_cm²": {"150 K": 2.1e-21, "450 K": 4.6e-18}, "its_activation_energy_near_300_K_eV": 0.19}}, "hole_capture": {"reaction": "Al_Si–H_i(-1) + h⁺ → Al_Si–H_i(0)", "centre": "attractive", "energy_released_eV": {"HSE06": 5.71, "DD-r²SCAN": 6.29, "HISS": 6.37, "r²SCAN": 5.02}, "barrier_on_the_curves_eV": {"DD-r²SCAN": "over 2.5", "HISS": "over 2.5"}, "Marcus's_barrier_eV": {"HSE06": "over 2.5", "DD-r²SCAN": "over 2.5", "HISS": "over 2.5", "r²SCAN": 2.03}, "emitted_light_eV": {"HSE06": 3.9, "DD-r²SCAN": 4.31, "HISS": 4.38, "r²SCAN": 3.2}, "its_width_at_0_K_eV": {"HSE06": 0.86, "DD-r²SCAN": 0.89, "HISS": 0.9, "r²SCAN": 0.86}, "doubts_on_the_cross_section": "In HSE06 the capture releases over three times its relaxation energy, where one vibration gives far too little, and other routes usually take over. An attractive centre often captures much faster through its hydrogen-like states.", "direct_multiphonon_cross_section_at_300_K_cm²": {"HSE06": "under 1e-24", "DD-r²SCAN": "under 1e-24", "HISS": "under 1e-24", "r²SCAN": "under 1e-24"}, "in_HSE06": {"coupling_eV_per_u½Å": 0.0083, "coupling_taken_at": "Al_Si–H_i(-1)", "Sommerfeld_factor_at_300_K": 21.0}}, "agreement_between_methods": {"the_level_lies": {"in the gap's upper half": "HSE06, DD-r²SCAN and HISS", "outside the gap": "r²SCAN"}, "the_lower_barrier_on_the_curves_is": {"the electron's": "HSE06, DD-r²SCAN, HISS and r²SCAN"}, "the_electron's_capture_is": {"not inverted": "HSE06, DD-r²SCAN, HISS and r²SCAN"}, "the_hole's_capture_is": {"inverted": "HSE06, DD-r²SCAN, HISS and r²SCAN"}, "range_of_λ_among_the_hybrids_as_percent_of_its_mean": 13}, "atoms_in_HSE06": {"orbital_that_takes_the_carrier": "By Löwdin's projections at x = 0.5 and one k-point, which can make like atoms differ, it has 20% on Si3 (mostly p), 19% on Si1 (mostly p) and 6% on N6 (mostly s), and 9% on the half of the atoms that is furthest from the defect.", "bonds_and_near_distances_that_change_most_Å_from_0_to_-1": ["Si1–Si3 2.93 → 2.60", "Si3–N10 1.725 → 1.827", "Si1–N9 1.712 → 1.805", "Si5–N6 1.739 → 1.695", "Si4–N7 1.744 → 1.714", "N8–Si6 1.736 → 1.708", "Si3–N2 1.755 → 1.779"], "columns": "atom | place at x = 0, in Å from the defect's middle | move to x = 1, in Å | moments at x = 0 and 1, in μB | Bader charges likewise", "nearest_atoms": ["Al1 | -0.73 0.56 0.60 | 0.01 -0.01 -0.01 | 0.00 0.01 | 2.51 2.51", "H1 | 0.73 -0.56 -0.60 | -0.06 -0.02 0.01 | 0.00 0.03 | 0.44 0.44", "N1 | 0.79 -0.61 0.45 | -0.04 -0.04 0.01 | 0.00 0.04 | -2.13 -2.16", "N2 | 0.72 -0.55 -2.29 | -0.04 -0.03 -0.03 | 0.00 0.04 | -2.36 -2.38", "N4 | -2.13 -0.58 0.58 | -0.01 0.00 0.00 | 0.00 0.00 | -2.40 -2.41", "N5 | -0.67 1.49 -0.96 | -0.03 0.00 -0.01 | 0.00 0.01 | -2.40 -2.41", "Si1 | 2.40 0.15 0.59 | -0.05 0.05 -0.16 | 0.00 0.20 | 3.19 2.97", "Si2 | 0.52 -2.36 0.59 | 0.00 -0.02 0.00 | 0.00 0.02 | 3.19 3.18", "Si3 | 2.33 0.14 -2.34 | -0.05 0.05 0.17 | 0.00 0.21 | 3.19 2.95", "N6 | 3.17 -0.31 -0.89 | 0.11 -0.11 0.00 | 0.00 0.10 | -2.39 -2.52", "N7 | 2.13 1.85 0.58 | 0.03 0.06 0.03 | 0.00 0.06 | -2.39 -2.43", "N9 | 3.16 -0.33 2.04 | -0.03 0.03 -0.07 | 0.00 0.01 | -2.39 -2.38", "Si4 | 2.09 2.81 2.04 | 0.01 0.03 0.02 | 0.00 0.02 | 3.19 3.19", "N10 | 3.15 -0.33 -3.79 | -0.03 0.03 0.07 | 0.00 0.00 | -2.39 -2.38", "Si5 | 4.75 -1.04 -0.88 | 0.08 -0.07 0.00 | 0.00 0.03 | 3.19 3.19", "Si6 | 2.10 2.80 -3.79 | 0.01 0.02 -0.01 | 0.00 0.02 | 3.19 3.19"]}, "curves_in_HSE06": {"columns": "x | Q in u½Å | the cell's energy in eV above its own minimum, of Al_Si–H_i(0) | of Al_Si–H_i(-1). Brackets mark a point that the curve leaves out, as one charge's electrons are changing their state there or before it, and a dash one that wasn't obtained.", "points": ["-1.27 | -2.55 | 2.601 | –", "-0.93 | -1.87 | 1.401 | –", "-0.61 | -1.23 | 0.601 | (1.054)", "-0.30 | -0.59 | 0.140 | (0.611)", "0.00 | 0.00 | 0.000 | (0.468)", "0.25 | 0.50 | 0.100 | (0.413)", "0.50 | 1.01 | 0.401 | 0.236", "0.75 | 1.51 | 0.903 | 0.069", "1.00 | 2.01 | 1.604 | 0.000", "1.37 | 2.75 | 3.001 | 0.186", "1.65 | 3.32 | 4.362 | 0.621", "1.96 | 3.93 | 6.082 | 1.417", "2.26 | 4.55 | 8.072 | 2.617"]}, "host_crystal": {"primitive_cell_Å": ["0.0000 0.0000 -2.9061", "3.8027 -6.5865 0.0000", "-7.6055 0.0000 0.0000"], "supercell_matrix": [[0, 2, 1], [0, 1, -1], [-4, -1, 0]], "nearest_image_Å": 13.2, "means_over_directions_in_r²SCAN": {"optical_permittivity": 4.02, "static_permittivity": 7.75, "mean_longitudinal_optical_phonon_meV": 130}, "masses_of_one_band_and_valley_in_HSE06": {"electron": {"density_of_states": 0.71, "harmonic_mean": 0.47}, "hole": {"density_of_states": 1.0, "harmonic_mean": 0.96}}}, "notes_on_the_results": {"notes_with_values_in_HSE06_unless_they_name_another_method": ["This Al_Si–H_i(-1) lies 0.85 eV above the lowest that was found at that charge, and so is metastable. The level between the two charges' lowest states is at 4.86 eV from the valence band's edge.", "Al_Si–H_i(-1) is never the lowest charge (a negative U), by at least 0.85 eV: 0 and -2 are equal at 4.01 eV from the valence band's edge.", "In r²SCAN the level lies outside the gap, so one of the two charges would give up its carrier to a band."]}, "run_times": ["HSE06 relaxation and search for lower electronic states in our DFT code, 2 runs (169 atoms): 114 to 251 s each on 32 vCPUs (AMD EPYC).", "HSE06 relaxation and search for lower electronic states in our DFT code, 2 runs (169 atoms): 20 to 29 s each on one H100.", "HSE06 in our DFT code: both charges' relaxations, the points of both curves, and the searches for lower electronic states (169 atoms): 122 s on one H100.", "HSE06 relaxation of the perfect supercell, and band edges in the primitive cell, in our DFT code (168 atoms): 27 s on one H200.", "HSE06 electron–phonon couplings with the band edges in our DFT code (169 atoms): 74 s on one H100.", "DD-r²SCAN in our DFT code: both charges' relaxations, the points of both curves, and the searches for lower electronic states (169 atoms): 152 s on one H100.", "DD-r²SCAN relaxation of the perfect supercell, and band edges in the primitive cell, in our DFT code (168 atoms): 17 s on one H200.", "HISS in our DFT code: both charges' relaxations, the points of both curves, and the searches for lower electronic states (169 atoms): 169 s on one H100.", "HISS relaxation of the perfect supercell, and band edges in the primitive cell, in our DFT code (168 atoms): 37 s on one H200.", "r²SCAN in our DFT code: both charges' relaxations, the points of both curves, and the searches for lower electronic states (169 atoms): 680 s on 32 vCPUs (AMD EPYC 9755).", "r²SCAN relaxation of the perfect supercell, and band edges in the primitive cell, in our DFT code (168 atoms): 12 s on 32 vCPUs (AMD EPYC)."]}